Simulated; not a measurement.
{"series": "The resistivity of foreign atoms on the Cu site 4e of Cu3Al", "what_changes": "the foreign element", "about": "These values are gathered from the members' own records, and the series may have further members that aren't given here. A pair of members is compared in the methods that have both. The methods disagree on it if two put it in opposite orders, each by more than any stated margin, and it's otherwise too close to tell if one is within that margin. Signs are counted likewise. A percentage is null where the mean size is within the margin. Agreement between methods doesn't show that they're right.", "quantities": [{"quantity": "the added resistivity in the dilute limit, in µΩ·cm per at.%, as a mean over directions", "methods_and_checks": ["The cold residual resistivity of a lone relaxed defect, by plane-wave PAW DFT, with no spin–orbit coupling. This method passed its lab check on elemental metals. The main method differed from the measured residual resistivities of 67 solutes and vacancies, in 12 elemental metals, by 30% on average, where our limit for passing is 35%. The 6 vacancies were off by a factor of 1.6 on average (5 too high), and the 12 solutes in cobalt by a factor of 1.6 on average (11 too low). The worst was a magnetic solute, too low by a factor of 4.9 in r²SCAN, but within a quarter in three other functionals. The main method differed from 6 less certain values, among them Ru's only two, by a factor of 2.3 on average. We found no measurement for Rh, Ir or a compound."], "members": [{"member": "C bound to a vacancy on the Cu site 4e", "r²SCAN": 12.9, "PBEsol": 12.6, "RPBE": 12.1, "LAK": 13.0}, {"member": "O bound to a vacancy on the Cu site 4e", "r²SCAN": 12.9, "PBEsol": 12.6, "RPBE": 12.2, "LAK": 13.0}, {"member": "Cl", "r²SCAN": 15.8, "PBEsol": 15.5, "RPBE": 14.5, "LAK": 15.8}], "agreement": {"margin": 0.1, "all methods": {"on_each_member's_sign": {"agree": 3, "disagree": 0}, "on_each_pair's_order": {"agree": 2, "disagree": 0, "too_close_to_tell": 1}}, "PBEsol against r²SCAN": {"on_each_member's_sign": {"agree": 3, "disagree": 0}, "on_each_pair's_order": {"agree": 2, "disagree": 0, "too_close_to_tell": 1}, "mean_difference": -0.3, "mean_absolute_difference_as_percent_of_the_mean_size": 2.2, "mean_absolute_difference_in_changes_between_members_as_percent_of_their_mean_size": 0.0}, "RPBE against r²SCAN": {"on_each_member's_sign": {"agree": 3, "disagree": 0}, "on_each_pair's_order": {"agree": 2, "disagree": 0, "too_close_to_tell": 1}, "mean_difference": -0.933, "mean_absolute_difference_as_percent_of_the_mean_size": 6.7, "mean_absolute_difference_in_changes_between_members_as_percent_of_their_mean_size": 20.7}, "LAK against r²SCAN": {"on_each_member's_sign": {"agree": 3, "disagree": 0}, "on_each_pair's_order": {"agree": 2, "disagree": 0, "too_close_to_tell": 1}, "mean_difference": 0.0667, "mean_absolute_difference_as_percent_of_the_mean_size": 0.5, "mean_absolute_difference_in_changes_between_members_as_percent_of_their_mean_size": 3.4}}}]}